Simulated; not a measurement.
{"formula": "CeSc2I6", "space_group": "C2/m", "property": "effective masses", "method": {"name": "r²SCAN+rVV10 without spin–orbit coupling or phonons, as the bare bands' conductivity masses, averaged over each edge's carriers at 300 K", "program": "The DFT code and BoltzTraP2 26.3.1", "known_error": "We have no test on magnets or on bands as narrow as its holes', whose masses depend strongly on the functional, and whose real carriers often hop as small polarons."}, "notes": ["A carrier's mass is the harmonic mean over directions.", "The distance to the next band is the least at one k-point, among the states within 0.1 eV of the edge.", "Spin–orbit coupling on its heavy atoms can change the masses markedly.", "The moments are held in their order, which a real crystal may have lost at 300 K. Another order, even of nearly the same energy, can halve or double a heavy mass.", "The remaining notes are on the crystal's structure and ground state.", "r²SCAN leaves the 4f electron of trivalent Ce at the Fermi level, which can make an insulator a metal. A partly filled 4f shell has several states in r²SCAN, and a calculation can end in one that is up to 0.1 eV per atom above the lowest.", "Beside the open 4f shell of trivalent Ce, Eu or Yb, the gap in r²SCAN+rVV10 usually opens at the 4f levels, and was 4 to 8 times too narrow in our tests on five oxides.", "r²SCAN+rVV10 can choose the wrong magnetic order, or give one to a crystal that really has none."], "caution": "Some of these results are doubtful; see the notes after them.", "values": {"electron_mass_mₑ": 2.0, "electron_masses_by_direction_mₑ": {"along b": 0.88, "along [101]": 4.5, "at 14° from [10−1]": 6.8}, "electron_mass_within_layers_mₑ": 1.5, "electron_density_of_states_mass_mₑ": 2.1, "effective_density_of_conduction_states_at_300_K_per_cm3": 7.7e+19, "distance_to_the_next_conduction_band_of_its_spin_eV": 0.02, "hole_mass_mₑ": 7.9, "hole_masses_by_direction_mₑ": {"along b": 3.6, "at 19° from c": 15, "at 19° from the normal to the bc plane": 30}, "hole_mass_within_layers_mₑ": 6.2, "hole_density_of_states_mass_mₑ": 8.7, "effective_density_of_valence_states_at_300_K_per_cm3": 6.5e+20, "distance_to_the_next_valence_band_of_its_spin_eV": 0.01}, "structure": {"cell": {"a": 15.108, "b": 4.085, "c": 11.893, "beta": 119.02}, "sites": [["Ce", "2a", 0, 0, 0], ["Sc", "4i", 0.3484, 0, 0.6926], ["I", "4i", -0.002, 0, 0.2689], ["I", "4i", 0.3163, 0, 0.4165], ["I", "4i", 0.3147, 0, 0.9131]], "relaxed_in": "r²SCAN+rVV10", "starting_structure": "a calculated one from the Alexandria database"}, "ground_state": {"method": "r²SCAN+rVV10", "program": "dft", "energy_above_hull_meV_per_atom": 35, "magnetic_order": "antiferromagnetic"}, "notes_on_the_results": {"notes": ["HSE06 puts a band edge in another valley, so the masses may differ from these.", "The gap of these bands, 0.22 eV, is well under HSE06's, 0.40, so their edges may be other states than the real ones, or have other shapes.", "The conduction band may be cerium's 4f, which r²SCAN misplaces.", "The magnetic cell is twice as large as the crystal's primitive cell. That folds the bands, so the next band can be the same one, brought from another wavevector.", "The remaining notes are on the crystal's structure and ground state.", "The ground state's band edges weren't searched for again with spin–orbit coupling, so its gap with that may be too wide."]}, "run_times": {"this_property": ["r²SCAN+rVV10 single point with band energies, 6 runs (18 atoms, 144 k-points, spin-polarised): from 57 s (bands at 1 k-point) to 6.0 min (bands at 320 k-points) on 16 vCPUs, summing to 17 min.", "BoltzTraP2, band interpolation and Boltzmann transport (18 atoms, 18 bands, 442 irreducible k-points): 5 s on 4 vCPUs (AMD EPYC).", "Together these used 4.4 vCPU-hours."]}}